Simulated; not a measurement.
{"formula": "BaNiRuAs2", "space_group": "I-4m2", "property": "magnetic ground state among collinear orders", "method": {"name": "r²SCAN", "program": "dft", "known_error": "On metals of V to Ni other than oxides and halides in our tests, it told rightly whether a magnet has a net moment or is an antiferromagnet in 82 of 96, made strong magnets' net moments 14% too large on average, and gave moments to 13 of 22 that have no magnetic order. Its competing phases and elements may have used any of our builds. Put on one zero, their energies agreed within 0.13 meV per atom in nine of ten, but about one magnetic run in fifty ended in another state."}, "notes": ["The moments are spins alone, and a site's is that within a sphere whose radius is about 0.4 of its atom's shortest bond.", "The polarisation is averaged over about 0.1 eV.", "Moments that are too large can reverse the polarisation's sign, as they do in iron.", "In our tests r²SCAN made most magnetic metals' net moments too large, a few by over half. A weak moment can be several times too large, and even a large one may not be real."], "caution": "Some of these results are doubtful; see the notes after them.", "values": {"magnetic_order": "ferromagnetic", "kind_of_order_is_decided_in_this_method": false, "net_moment_μB_per_formula_unit": 0.46, "magnetisation_T": 0.051, "site_moments_μB": {"Ni": 0.24, "Ru": 0.18}, "spin_polarisation_at_fermi_level_percent": 30, "list_of_orders": [{"order": "parallel spins", "energy_meV_per_magnetic_atom": 0}, {"order": "spins opposed in none of the Ni–Ni pairs at 4.01 Å and all of the Ni–Ru pairs at 6.46 Å", "energy_meV_per_magnetic_atom": 0.1}, {"order": "spins opposed in all of the Ni–Ni pairs at 4.01 Å (no moment on Ru)", "energy_meV_per_magnetic_atom": 6.8}]}, "structure": {"cell": {"a": 3.992, "c": 12.989}, "sites": [["Ba", "2a", 0, 0, 0], ["Ni", "2c", 0, 0.5, 0.25], ["Ru", "2d", 0, 0.5, 0.75], ["As", "4e", 0, 0, 0.3516]], "relaxed_in": "r²SCAN", "starting_structure": "a calculated one, made by putting other elements into a structure from the Materials Project or the Crystallography Open Database and relaxing it with the learned potential PET-OMat"}, "ground_state": {"method": "r²SCAN", "program": "dft", "energy_above_hull_meV_per_atom": 38}, "notes_on_the_results": {"notes": ["By their coarse meshes of k-points, the list's energies can be several meV off.", "The magnetic order is undecided, since the lowest states are too close to rank with confidence. One of them has opposed spins and no net moment, and the values are for another. DFT often gives a metal weak moments that the real one lacks, so this one's may not be real.", "This is the lowest state found from nine collinear starts. The list's distances and energies, per Ni or Ru atom, are from rougher runs with fewer k-points, on the structure relaxed from parallel spins. With the two compared states relaxed and with the full k-points, the best other state lies within 0.1 meV per Ni or Ru atom of it. The list leaves out the state without moments, which lies at +13.0."]}}